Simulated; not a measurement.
{"formula": "Mg2V2O7", "space_group": "P2_1/c", "property": "point defect", "of": {"defect": "Pm on Mg's site", "site": ["Mg", "4e", 0.3077, 0.1105, 0.1811]}, "method": {"name": "r²SCAN supercell at one k-point, searched from several starting structures in PBEsol, corrected for its size, and set against HSE06's band edges, with the 4f electrons of Pm held in the core, as many as Pm³⁺ has", "program": "VASP 6.6.1, with our DFT code for the band edges and the permittivity, and pydefect 0.10.1 for the correction", "known_error": "This sort of defect wasn't checked systematically, but donors' levels deeper than 0.1 eV were 0.4 eV from measured ones on average, and anion vacancies' 0.6 eV; any level at which the 4f shell of Pm gains or loses an electron is missing, and so is any charge that needs one; formation energies were 0.5 eV off for Schottky and Frenkel pairs, nearly all in halides, and a like calculation of neutral oxygen vacancies was 0.8 eV off."}, "notes": ["Charges from +1 to −1 were calculated, in a supercell of 88 atoms whose images lie 10.5 Å apart. There, at one mean-value k-point, away from Γ, VASP relaxed eleven defect structures with PBEsol, and then, with r²SCAN, the best at each charge that the defect held. A relaxation stops, often at its first step in the second functional, once it is predicted to gain under 4 meV more in the first or 8 meV in the second, and that gain is counted. One that runs out of steps may have up to 50 meV left. The size correction (after Kumagai and Oba) uses a static permittivity of 7.2 to 9.2 by axis. Of two sites it is on the one that is lowest at a charge of +1, by 0.39 eV in PBEsol. Its other charges were started only there, and on another site its levels may differ.", "Only the nearest neighbours are listed, so longer bonds may be left out. In such a compound of V, HSE06's gap may be too wide as well as too narrow, and the levels' depths err with it. The edges' error also passes into the formation energies of charged states, and of those with a shallow or localised carrier.", "The remaining notes are on the crystal's structure and ground state.", "In our tests on thirteen oxides of pentavalent V, the gap in r²SCAN was from 13% narrower than the measured one to 30% wider, and more often wider."], "caution": "Some of these results are doubtful; see the notes after them.", "structure": {"cell": {"a": 6.602, "b": 8.388, "c": 9.457, "beta": 100.71}, "sites": [["Mg", "4e", 0.1469, 0.1215, 0.4637], ["Mg", "4e", 0.3077, 0.1105, 0.1811], ["V", "4e", 0.1931, 0.02, 0.8143], ["V", "4e", 0.3595, 0.7419, 0.0308], ["O", "4e", 0.0288, 0.0781, 0.2472], ["O", "4e", 0.149, 0.6216, 0.9956], ["O", "4e", 0.1718, 0.1309, 0.9598], ["O", "4e", 0.2519, 0.1406, 0.6845], ["O", "4e", 0.3226, 0.6278, 0.652], ["O", "4e", 0.3917, 0.6297, 0.3767], ["O", "4e", 0.4295, 0.1307, 0.399]], "relaxed_in": "r²SCAN", "starting_structure": "a measured one from the Crystallography Open Database"}, "values": {"host_band_gap_eV": 4.78, "stable_charges": [1, 0], "further_charges_may_be_stable": true, "transition_levels": [{"charges": "+1/0", "above_valence_band_eV": 3.71, "below_conduction_band_eV": 1.08}], "formation_energy_with_fermi_level_at_valence_band_top_eV": {"+1": -1.27, "0": 2.43}, "formation_energy_with_fermi_level_in_mid_gap_eV": 1.12, "growth_for_these_energies": {"favours_the_defect": "most", "chemical_potentials_from_elements_at_0_K_eV": {"Pm": -7.34, "Mg": -4.13}, "in_equilibrium_with": ["solid Mg₃V₂O₈ from the Materials Project", "solid V₆O₁₁ from the Materials Project", "solid PmVO₄ (structure by analogy)"]}, "unpaired_electrons_outside_4f_shells": {"+1": 0, "0": 1}, "capture_of_a_carrier": {"charge_before": 0, "captures": "hole", "zero_phonon_line_eV": 3.71, "relaxation_energy_eV": 0.4, "mean_phonon_energy_meV": 89, "huang_rhys_factor": 4.5, "classical_barrier_to_nonradiative_capture_eV": 6.87, "emission_peak_if_radiative_eV": 3.31, "emission_width_at_300_K_eV": 0.46}}, "ground_state": {"method": "r²SCAN", "program": "our DFT code", "energy_above_hull_meV_per_atom": 0, "magnetic_order": "none"}, "notes_on_the_results": {"notes": ["Aligned by the mean electrostatic potential, HSE06's valence-band top lies 0.71 eV below r²SCAN's, and its conduction-band bottom 0.55 eV above r²SCAN's, whose gap is 3.52 eV with the supercell's settings. Unless it is said below, a deep level stays put while those edges move, so its depth changes by that edge's shift.", "It isn't clear whether one of its orbitals shifts with a band edge from r²SCAN to HSE06, which leaves its acceptor level (between 4.39 and 4.78 eV above the valence-band top) unsettled.", "At a charge of +1, it has 6 O at 2.24 to 2.35 Å, where Mg had 6 O at 2.02 to 2.16 Å. At a charge of 0, with one unpaired electron and 56% of the atoms' spin on two V, it has 6 O at 2.23 to 2.35 Å, where Mg had 6 O at 2.02 to 2.16 Å.", "At a charge of 0 the defect can capture a hole from the valence-band top, which frees 3.71 eV. The atoms then move, by 0.9 amu^½ Å in mass-weighted distance, and give 0.40 eV to phonons, so the emission peaks at 3.31 eV. Of that relaxation, 0.26 eV is the correction for the cell's size, mostly for the ions' polarisation beyond it. The motion and its forces are only those within the cell. By the forces that set off that motion, the phonons' mean energy is 89 meV, and so the Huang–Rhys factor is 4.5. That makes the band 0.44 eV wide at half its height in the cold, and 0.46 eV at 300 K. The two states' parabolas cross 6.9 eV up, which is the classical barrier to capture without light. Any error in HSE06's gap passes into these energies. Stiff modes rule the phonons' mean energy, so the Huang–Rhys factor is a lower bound. This isn't the light of a transition within Pm's own d or f shells, which wasn't calculated. The hole is taken from its band's edge, though by this method it first traps itself in this crystal, by 0.53 eV, which would lower the zero-phonon line by as much. In our tests in GaN, this method's emission peaks were 0.15 to 0.9 eV too low.", "The 4f electrons of Pm are held in the core, so any band edge, level or trapping that they would bring is left out. At a charge of −1 the extra electrons spread widely from each of the search's usual starting structures that settled in PBEsol, whose conduction band lies too low. A DX centre isn't ruled out.", "These numbers aren't settled, and are only for information. With the Fermi level at the valence-band top, the formation energy came out at 7.93 eV at a charge of −1.", "O₂ is taken as no richer than at 1000 K and 1 bar, and all else is at 0 K. With the Fermi level less than 1.27 eV above the valence-band top its energy is below zero, so it would form until it had pushed the Fermi level back."]}, "run_times": {"this_property": ["Our DFT code, r²SCAN single point (44 atoms, 24 k-points): 8 s on 16 vCPUs (AMD EPYC).", "Our DFT code, HSE06 single point with band energies (44 atoms, 12 k-points, bands at 3 k-points): 3.8 min on 16 vCPUs (AMD EPYC).", "Our DFT code, r²SCAN single point with band energies (44 atoms, 36 k-points, bands at 4 k-points): 12 s on 16 vCPUs (AMD EPYC).", "Our DFT code, r²SCAN DFPT Γ-point phonons, permittivity and Born charges with their ground state (44 atoms, 24 k-points, further k-points of its own for the field's response): 3.5 min on 16 vCPUs (AMD EPYC).", "pydefect, finite-size charge corrections, 13 runs: 2 to 3 s each on 4 vCPUs, summing to 28 s.", "Its runs, timed or not, include those on the perfect crystal, and any on an element, but not those behind its hull of competing phases."]}}